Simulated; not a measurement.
{"formula": "Ta5AlSi2", "space_group": "I4/mcm", "property": "relaxed structure and formation energy", "method": {"name": "r²SCAN", "program": "our DFT code", "known_error": "On alloys and other crystals with few anions or none in our tests, it missed measured formation enthalpies by 0.05 eV per atom and volumes by 1.5% on average. Its competing phases and elements may have used any of our builds. Put on one zero, their energies agreed within 0.13 meV per atom in nine of ten, but about one magnetic run in fifty ended in another state."}, "notes": ["A learned potential took the relaxation's first steps, and DFT finished it. No distortion of lower symmetry was looked for, except any that an order of spins or orbitals brings, so the crystal may be unstable against one.", "The values with spin–orbit coupling rest on a further run, with no atom moved. All the others leave it out. In our tests on six compounds, our DFT code and VASP differed by 0.01 eV per atom on average in the coupling's effect on the formation energy.", "The hull is built from a list of measured and predicted phases of these elements, in the same method. Most of those were relaxed by a learned potential and then loosely by DFT, which in a few left the potential's cell as it was.", "In our tests the cohesive energies of 22 transition metals missed by 0.4 eV per atom on average, and a compound carries its elements' errors in proportion.", "The states at the Fermi level are averaged over about 0.1 eV.", "A label such as Ta1 counts that element's sites, in the structure's order.", "The formation energy is relative to bcc Ta, fcc Al and diamond Si.", "Our list of phases has no other structure of this formula, so none was compared."], "structure": {"cell": {"a": 6.598, "c": 11.906}, "sites": [["Ta", "4c", 0, 0, 0], ["Ta", "16l", 0.1647, 0.6647, 0.1482], ["Al", "4a", 0, 0, 0.25], ["Si", "8h", 0.3708, 0.8708, 0]], "relaxed_in": "r²SCAN", "before_relaxation": {"source": "a guess, made by putting other elements into another crystal's structure, and relaxing or resizing it with learned potentials", "space_group": "I4/mcm", "cell": {"a": 6.592, "c": 11.923}, "sites": [["Ta", "4c", 0, 0, 0], ["Ta", "16l", 0.1648, 0.6648, 0.1488], ["Al", "4a", 0, 0, 0.25], ["Si", "8h", 0.3707, 0.8707, 0]]}}, "values": {"formation_energy_eV_per_atom": -0.586, "energy_above_hull_meV_per_atom": 0, "cohesive_energy_eV_per_atom": 7.18, "band_gap_eV": 0.0, "states_at_fermi_level_per_eV_per_atom": 0.2, "unenhanced_sommerfeld_coefficient_mJ_per_K2_per_mol_of_atoms": 0.48, "density_g_per_cm3": 12.66, "volume_Å3_per_atom": 16.2, "magnetic_order": "none", "formation_energy_with_spin_orbit_eV_per_atom": -0.601, "band_gap_with_spin_orbit_eV": 0.0, "states_at_fermi_level_with_spin_orbit_per_eV_per_atom": 0.15, "dimensions_of_bonding": 3, "is_polar": false, "nearest_neighbours_Å": {"Si–Si": 2.41, "Ta–Si": 2.59, "Ta–Al": 2.75}, "neighbours": {"Ta1": "4 Si at 2.59 Å, 2 Al at 2.98 Å and 8 Ta at 3.03 Å", "Ta2": "3 Si (1 at 2.61 and 2 at 2.63 Å), 2 Al at 2.75 Å and 11 Ta at 2.90 to 3.53 Å", "Al": "10 Ta (8 at 2.75 and 2 at 2.98 Å)", "Si": "1 Si at 2.41 Å and 8 Ta (2 at 2.59, 2 at 2.61 and 4 at 2.63 Å)"}, "shortest_distances_of_other_pairs_Å": {"Al–Si": 3.95}, "lowest_mixture_of_other_formulas": [{"formula": "Ta5Si3", "space_group": "I4/mcm", "share_of_atoms": 0.667, "formation_energy_eV_per_atom": -0.669, "structure_is_from": "the Materials Project"}, {"formula": "Ta2Al", "space_group": "P4_2/mnm", "share_of_atoms": 0.3, "formation_energy_eV_per_atom": -0.302, "structure_is_from": "the Materials Project"}, {"formula": "TaAl3", "space_group": "I4/mmm", "share_of_atoms": 0.033, "formation_energy_eV_per_atom": -0.369, "structure_is_from": "the Materials Project"}], "energy_above_that_mixture_meV_per_atom": -38}, "notes_on_the_results": {"notes": ["The relaxed crystal is itself among the listed phases, one built by analogy with a form of Ta₅AlB₂.", "No lower state came from starting with parallel spins.", "Its electrons could fill whole bands, but these overlap the next by at least 0.73 eV."]}, "run_times": {"relaxation_and_ground_state": ["The learned potential PET-MAD, first guess at the structure, which DFT may not use (16 atoms): 14 s on 4 vCPUs (AMD EPYC).", "Our DFT code, r²SCAN single point, 4 runs (16 atoms): from 9 s (32 k-points, spin-polarised) to 15 s (147 k-points, spin-polarised, light settings) on 4 vCPUs (AMD EPYC), summing to 46 s.", "Our DFT code, r²SCAN single point (16 atoms, 432 k-points): 8 s on 16 vCPUs (AMD EPYC).", "Our DFT code, r²SCAN relaxation (16 atoms, 144 k-points, 5 steps): 8 s on 16 vCPUs (AMD EPYC).", "Our DFT code, r²SCAN single point with band energies, 2 runs (16 atoms, 200 k-points): 13 s (bands at 90 k-points) and 22 s (bands at 302 k-points) on 16 vCPUs (AMD EPYC).", "Our DFT code, r²SCAN single point with band energies, 2 runs (16 atoms, 200 k-points): 17 s (bands at 22 k-points) and 20 s (bands at 28 k-points) on 4 vCPUs (AMD EPYC).", "Our DFT code, r²SCAN single point with density of states (16 atoms, 75 k-points, 600-point k-mesh for the density of states): 8 s on 16 vCPUs (AMD EPYC).", "Our DFT code, r²SCAN+SOC single point with density of states (16 atoms, 75 k-points, 600-point k-mesh for the density of states): 27 s on 16 vCPUs (AMD EPYC).", "Together these used 29 vCPU-minutes."]}}